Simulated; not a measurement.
{"formula": "C14H20O4", "space_group": "P-1", "property": "effective masses", "method": {"name": "r²SCAN+rVV10 without spin–orbit coupling or phonons, as the bare bands' conductivity masses, averaged over each edge's carriers at 300 K", "program": "The DFT code and BoltzTraP2 26.3.1"}, "notes": ["A carrier's mass is the harmonic mean over directions.", "The distance to the next band is the least at one k-point, among the states within 0.1 eV of the edge.", "A density-of-states mass gives the effective density of states at 300 K, and can lie under the conductivity mass where a band isn't parabolic.", "Values are capped at 50 mₑ. A heavier mass is only rough, and the interpolation's noise can make it far too light.", "Coordinates of k are in the reciprocal axes of the conventional cell.", "The remaining notes are on the crystal's structure and ground state.", "In a crystal of molecules, the gap in r²SCAN+rVV10 was typically 35 to 45% narrower than by G₀W₀ in our tests."], "values": {"electron_mass_mₑ": 9.2, "electron_masses_by_direction_mₑ": {"at 3° from [110]": 4.2, "at 3° from [1−10]": 12, "normal to the ab plane": "over 50"}, "electron_density_of_states_mass_mₑ": 5.6, "effective_density_of_conduction_states_at_300_K_per_cm3": 3.3e+20, "conduction_bottom_at": "Γ", "distance_to_the_next_conduction_band_eV": 0.01, "hole_mass_mₑ": 15, "hole_masses_by_direction_mₑ": {"at 4° from [1−10]": 6.5, "at 4° from [110]": 20, "normal to the ab plane": "over 50"}, "hole_density_of_states_mass_mₑ": 7.6, "effective_density_of_valence_states_at_300_K_per_cm3": 5.3e+20, "valence_top_at": "zone-boundary point k = (0, 0, 0.5)", "distance_to_the_next_valence_band_eV": 0.14}, "structure": {"cell": {"a": 6.252, "b": 6.316, "c": 16.377, "alpha": 92.85, "beta": 96.32, "gamma": 118.29}, "sites": [["C", "2i", 0.005, 0.0577, 0.3699], ["C", "2i", 0.033, 0.9515, 0.7246], ["C", "2i", 0.0959, 0.2962, 0.1135], ["C", "2i", 0.1018, 0.8854, 0.3955], ["C", "2i", 0.1641, 0.1035, 0.1462], ["C", "2i", 0.1904, 0.3164, 0.4076], ["C", "2i", 0.2119, 0.1239, 0.2425], ["C", "2i", 0.3071, 0.9496, 0.2697], ["C", "2i", 0.3385, 0.4981, 0.096], ["C", "2i", 0.3462, 0.9609, 0.3641], ["C", "2i", 0.3996, 0.3817, 0.282], ["C", "2i", 0.4012, 0.1701, 0.1097], ["C", "2i", 0.4358, 0.3914, 0.3766], ["C", "2i", 0.4676, 0.7808, 0.5978], ["H", "2i", 0.0052, 0.1696, 0.9397], ["H", "2i", 0.032, 0.3006, 0.6305], ["H", "2i", 0.0194, 0.3627, 0.1588], ["H", "2i", 0.1058, 0.8302, 0.7421], ["H", "2i", 0.1212, 0.4408, 0.3906], ["H", "2i", 0.1261, 0.8893, 0.463], ["H", "2i", 0.168, 0.1337, 0.7532], ["H", "2i", 0.1713, 0.9972, 0.6083], ["H", "2i", 0.1728, 0.766, 0.2418], ["H", "2i", 0.238, 0.8711, 0.9466], ["H", "2i", 0.2164, 0.3278, 0.4752], ["H", "2i", 0.3161, 0.5718, 0.0392], ["H", "2i", 0.2903, 0.7257, 0.6188], ["H", "2i", 0.3366, 0.5105, 0.2649], ["H", "2i", 0.4356, 0.6449, 0.146], ["H", "2i", 0.4159, 0.837, 0.3815], ["H", "2i", 0.4368, 0.7719, 0.5301], ["H", "2i", 0.4236, 0.5609, 0.7402], ["H", "2i", 0.4313, 0.423, 0.5969], ["H", "2i", 0.4792, 0.9952, 0.2464], ["O", "2i", 0.0139, 0.1356, 0.8815], ["O", "2i", 0.0715, 0.7974, 0.961], ["O", "2i", 0.4935, 0.3879, 0.0842], ["O", "2i", 0.5018, 0.9557, 0.8981]], "relaxed_in": "r²SCAN+rVV10", "starting_structure": "a measured one from the Crystallography Open Database"}, "ground_state": {"method": "r²SCAN+rVV10", "program": "dft", "energy_above_hull_meV_per_atom": 126, "magnetic_order": "none"}, "notes_on_the_results": {"notes": ["Electrons, whose edge lies at Γ: 4.18 mₑ at 3° from [110], 11.7 at 3° from [1−10] and 510 normal to the ab plane, with a harmonic mean of 9.18. Their density-of-states mass, with all bands and valleys, is 5.60 mₑ. At the edge's own wavevector, the next band lies 0.23 eV higher. Among the states within 0.1 eV of the edge, that vertical distance falls to about 0.01 eV.", "The valence band comes within 0.02 eV of its top at Γ too.", "Holes, whose edge lies at the zone-boundary point k = (0, 0, 0.5): 6.54 mₑ at 4° from [1−10], 20.3 at 4° from [110] and 510 normal to the ab plane, with a harmonic mean of 14.7. Their band comes within 0.02 eV of that edge at Γ, where the gap counts as direct. Their density-of-states mass, with all bands and valleys, is 7.63 mₑ. At the edge's own wavevector, the next band lies 0.29 eV lower. Among the states within 0.1 eV of the edge, that vertical distance falls to about 0.14 eV."], "on_the_method": {"known_error": "We have no test on crystals of molecules or on bands as narrow as its electrons' and holes', whose masses depend strongly on the functional, and whose real carriers often hop as small polarons."}}, "run_times": {"this_property": ["r²SCAN+rVV10 single point with band energies, 4 runs (76 atoms, 24 k-points): from 17 s (bands at 58 k-points) to 49 s (bands at 320 k-points) on 16 vCPUs (AMD EPYC), summing to 2.1 min.", "BoltzTraP2, band interpolation and Boltzmann transport (76 atoms, 5 bands, 125 irreducible k-points): 3 s on 4 vCPUs (AMD EPYC).", "Together these used 34 vCPU-minutes."]}}